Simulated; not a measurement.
{"formula": "SrZnAsF", "space_group": "P4/nmm", "property": "point defect", "of": {"defect": "F on As's site"}, "method": {"name": "DD-RSH-CAM supercell at one k-point, with the atoms held where r²SCAN left them after a search in PBEsol, and corrected for its size", "program": "VASP 6.6.1, with our DFT code for the band gap and the permittivities, and pydefect 0.10.1 for the correction", "known_error": "This sort of defect wasn't checked systematically, but donors' levels deeper than 0.1 eV were 0.4 eV from measured ones on average, and anion vacancies' 0.2 eV."}, "notes": ["Charges from +2 to 0 were calculated, in a supercell of 64 atoms whose images lie 11.6 Å apart. There, at one mean-value k-point, away from Γ, VASP relaxed eleven defect structures with PBEsol, and then, with r²SCAN, the best at each charge that the defect held. A relaxation stops, often at its first step in the second functional, once it is predicted to gain under 4 meV more in the first or 8 meV in the second, and that gain is counted. One that runs out of steps may have up to 50 meV left. The size correction (after Kumagai and Oba) uses a static permittivity of 13.1 to 17.0 by axis.", "Only the nearest neighbours are listed, so longer bonds may be left out.", "In our tests on seven alkali halides, DD-RSH-CAM's gap was within 0.45 eV of the measured one in five, and 0.8 and 1.3 eV too wide in the two fluorides. So this gap may be too wide, and levels may lie nearer one edge or both than is given."], "caution": "Some of these results are doubtful; see the notes after them.", "values": {"host_band_gap_eV": 1.96, "stable_charges": [2, 0], "further_charges_may_be_stable": true, "transition_levels": [{"charges": "+2/0", "above_valence_band_eV": 0.5, "below_conduction_band_eV": 1.45}]}, "structure": {"origin_choice": 2, "cell": {"a": 4.099, "c": 9.124}, "sites": [["Sr", "2c", 0.25, 0.25, 0.3468], ["Zn", "2a", 0.75, 0.25, 0], ["As", "2c", 0.25, 0.25, 0.8318], ["F", "2b", 0.75, 0.25, 0.5]], "relaxed_in": "r²SCAN", "starting_structure": "a calculated one from the Materials Project"}, "ground_state": {"method": "r²SCAN", "program": "our DFT code", "energy_above_hull_meV_per_atom": 0, "magnetic_order": "none"}, "notes_on_the_results": {"notes": ["VASP then ran DD-RSH-CAM on three of the defect's structures and on the perfect cell, with the atoms held. Those are the states that were stable in r²SCAN or might become so, and the hybrid hasn't tested any other charge. The valence-band top is the perfect cell's highest level, moved by r²SCAN's step from its k-point to the true top, and the gap of 2.0 eV is DD-RSH-CAM's by our DFT code. DD-RSH-CAM's share of exact exchange falls from 100% at short range to 15% at long range, which is the inverse of the crystal's electronic permittivity, and is half way between at 0.4 Å.", "As the Fermi level rises through the gap, the defect's charge goes from +2 to 0. (+2/0) lies 0.50 eV above the valence-band top and 1.45 eV below the conduction-band bottom. It takes more than one electron at once (negative U), and there the charge +1 lies 0.20 eV higher. No negative state was found to be stable in the gap.", "Counting from the valence-band top, the study from r²SCAN's energies, in HSE06's gap of 1.5 eV, has (+2/0) at 0.18 eV. That puts (+2/0) 1.32 eV below HSE06's conduction-band bottom.", "At a charge of +2, it has 2 Zn at 2.21 Å and 1 Sr at 2.55 Å, where As had 4 Zn at 2.56 Å and 4 Sr at 3.32 Å (of which 3 Sr are now 3.55 to 4.34 Å away and 2 Zn are now 3.47 Å away), and lies 1.0 Å off the site. At a charge of 0, it has 4 F at 2.68 to 2.71 Å and 5 Sr at 2.71 to 2.89 Å, where As had 4 Zn at 2.56 Å and 4 Sr at 3.32 Å (of which 4 Zn are now 3.60 to 3.64 Å away), and lies 1.5 Å off the site.", "No run was made at a negative charge, since the search stops where PBEsol shows no level of the defect's own for more electrons, so such a state isn't ruled out.", "The remaining notes are on the crystal's structure and ground state.", "At its size, the gap in r²SCAN is typically 20 to 40% too narrow, by our tests, and can be under half the real one."]}, "run_times": {"this_property": ["Our DFT code, r²SCAN DFPT permittivity and Born charges with their ground state (8 atoms, 144 k-points, 1,152-point k-mesh for the density and further k-points of its own for the field's response): 59 s on 16 vCPUs (AMD EPYC).", "Our DFT code, RPA@r²SCAN dielectric matrix at one q-point with its ground state (8 atoms, 4 k-points, 639 empty bands, 150 eV screening cutoff): 10 s on 16 vCPUs (AMD EPYC).", "Our DFT code, DD-RSH-CAM single point (8 atoms, 147 k-points): 42 s on 16 vCPUs (AMD EPYC).", "Our DFT code, r²SCAN single point (8 atoms, 64 k-points): 6 s on 4 vCPUs (AMD EPYC).", "Our DFT code, HSE06 single point (8 atoms, 147 k-points): 24 s on 16 vCPUs (AMD EPYC).", "Our DFT code, r²SCAN single point with band energies (8 atoms, 128 k-points, bands at 4 k-points): 12 s on 4 vCPUs (Intel Xeon).", "Our DFT code, r²SCAN DFPT Γ-point phonons, permittivity and Born charges with their ground state (8 atoms, 144 k-points, 1,152-point k-mesh for the density and further k-points of its own for the field's response): 74 s on 16 vCPUs (AMD EPYC).", "pydefect, finite-size charge corrections, 10 runs: 2 to 3 s each on 4 vCPUs (Intel Xeon), summing to 22 s.", "Its runs, timed or not, include those on the perfect crystal, and the semilocal search for the defect's structures."]}}